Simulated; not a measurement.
{"formula": "Sr2Ca3Ga4", "space_group": "P2_1/c", "property": "Bader charges", "method": {"name": "r²SCAN, with Bader's analysis of the density", "program": "our DFT code", "known_error": "In our tests on over 100 crystals, our DFT code's and VASP's mean charges of an element differed by 0.01 e in the median, and by about 0.3 e at most, in perchlorates, where our DFT code's match a calculation with all the electrons."}, "notes": ["Sites are numbered by element in the order of the structure's list, and are given only where an element's atoms differ by 0.05 e or more.", "A Bader charge is not an oxidation state: in a salt it's usually smaller, and in an alloy it also counts how the atoms share the space.", "Our own script averages the atoms' charges, and gives any maximum of the density on a bond between two like atoms of a non-metal or metalloid to those atoms.", "Electrons between the atoms, as in an electride, count as an atom's unless the density has a maximum there."], "values": {"mean_charges_e": {"Sr": 1.31, "Ca": 1.31, "Ga": -1.64}, "charges_of_unlike_sites_e": {"Ca1": 1.27, "Ca2": 1.33, "Ga1": -1.6, "Ga2": -1.68}, "mean_basin_volumes_Å3": {"Sr": 23.6, "Ca": 16.9, "Ga": 43.5}}, "structure": {"cell": {"a": 8.238, "b": 8.265, "c": 8.298, "beta": 105.68}, "sites": [["Sr", "4e", 0.2979, 0.178, 0.3979], ["Ca", "2a", 0, 0, 0], ["Ca", "4e", 0.2559, 0.6844, 0.2493], ["Ga", "4e", -0.0004, 0.106, 0.6031], ["Ga", "4e", 0.4137, 0.5261, 0.5993]], "relaxed_in": "r²SCAN", "starting_structure": "a calculated one from the Alexandria database"}, "ground_state": {"method": "r²SCAN", "program": "our DFT code", "energy_above_hull_meV_per_atom": 34, "magnetic_order": "none"}, "run_times": {"this_property": ["Our DFT code, r²SCAN single point with Bader charges (18 atoms, 150 k-points): 38 s on 16 vCPUs (AMD EPYC)."]}}